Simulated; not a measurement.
{"formula": "CsZnBP2O8", "space_group": "P-1", "property": "band gap", "method": {"name": "HSE06, without phonons or spin–orbit coupling, but for the values that name the coupling", "program": "dft"}, "notes": ["HSE06's band edges were sought on its k-mesh, at points where the ground state's bands lie at or near their edges, and where its own levels pointed to a narrower gap. So a place that symmetry doesn't fix is usually taken from those bands, and is only rough.", "Coordinates of k are in the reciprocal axes of the conventional cell."], "values": {"band_gap_eV": 7.02, "gap_type": "indirect", "valence_top_at": "near k = (0.06, 0.14, −0.53)", "conduction_bottom_at": "Γ", "least_direct_gap_eV": 7.08, "least_direct_gap_at": "Γ", "band_gap_with_spin_orbit_eV": 7.02}, "structure": {"cell": {"a": 7.53, "b": 7.903, "c": 8.032, "alpha": 117.93, "beta": 102.84, "gamma": 104.64}, "sites": [["Cs", "2i", 0.2377, 0.3494, 0.0939], ["Zn", "2i", 0.2965, 0.7077, 0.7572], ["B", "2i", 0.2028, 0.9342, 0.4336], ["P", "2i", 0.0567, 0.2279, 0.4346], ["P", "2i", 0.4601, 0.901, 0.2277], ["O", "2i", 0.0475, 0.7602, 0.4147], ["O", "2i", 0.0851, 0.8029, 0.7555], ["O", "2i", 0.1019, 0.0297, 0.3499], ["O", "2i", 0.2476, 0.426, 0.5492], ["O", "2i", 0.2979, 0.8302, 0.3011], ["O", "2i", 0.3428, 0.0917, 0.6469], ["O", "2i", 0.399, 0.7203, 0.0086], ["O", "2i", 0.4867, 0.1108, 0.2576]], "relaxed_in": "r²SCAN", "starting_structure": "a measured one from the Crystallography Open Database"}, "ground_state": {"method": "r²SCAN", "program": "dft", "energy_above_hull_meV_per_atom": 0, "band_gap_eV": 5.78, "magnetic_order": "none"}, "notes_on_the_results": {"notes": ["Spin–orbit coupling doesn't change the gap in r²SCAN on this structure, and so is taken not to change HSE06's."], "on_the_method": {"known_error": "In our tests on 19 crystals other than halides to which it gave over 6 eV, HSE06 missed the measured gap, mostly an edge of absorption, by 0.65 eV on average, and was usually too narrow."}}, "run_times": {"this_property": ["HSE06 single point with band energies (26 atoms, 3×3×3 k-mesh, bands at 9 k-points): 48 s on 16 vCPUs (AMD EPYC).", "r²SCAN+SOC single point with band energies (26 atoms, 3×3×3 k-mesh, with a search for the band edges over many further k-points): 34 s on 16 vCPUs (AMD EPYC).", "Together these used 22 vCPU-minutes.", "Of these, the runs added for a study of the band edges with spin–orbit coupling (methods run: r²SCAN+SOC) used 9.1 vCPU-minutes.", "A calculation may also rest on runs that weren't added for it."]}}